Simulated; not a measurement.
{"formula": "NpOCl3", "space_group": "P4_2/mnm", "property": "Mössbauer parameters", "of": {"nucleus": "237Np"}, "method": {"name": "r²SCAN+rVV10", "program": "dft", "known_error": "In our tests its isomer shifts missed 6 measured ones by 6 mm/s on average, of a range of 92."}, "notes": ["The parameters are for atoms at rest. They are calculated with harder PAW data than usual. Velocities are for the γ ray of 59.54 keV. The coupling is eQVzz, for the ground level's tabulated quadrupole moment Q of +3886 mb (Stone, IAEA, INDC(NDS)-0833, 2021).", "The isomer shift is against NpAl₂, from the density at the nucleus by a straight line that is fitted to the measured shifts of 6 sites. So few sites, of which only one is in a metal, make the known error itself unsure. The one of Np(VI) was missed by 16 mm/s when it was left out of the fit. We haven't compared this nucleus's calculated couplings with measured ones.", "Spin–orbit coupling is left out, which can move the gradients at and beside Np. In our tests it moved some heavy elements' by next to nothing, and Bi's in Bi₂Se₃ by over half.", "The gradients are those of the magnetic state, whose order, uneven filling of the orbitals or slight distortion can give a site a gradient or an asymmetry that the structure's symmetry forbids.", "The remaining notes are on the crystal's structure and ground state.", "A partly filled 5f shell has several states in r²SCAN, and a calculation can end in one that is up to 0.1 eV per atom above the lowest, with another gap and another ranking of the magnetic orders.", "The ground state's moments on neptunium are the spins alone, without the orbital moments that spin–orbit coupling brings. The real moments on neptunium, and their order, may be quite different, or they may vanish.", "r²SCAN puts the filled 5f levels of neptunium too high and the empty ones too low, so the real gap may be much wider than r²SCAN's, as it was by 1.5 to 2 eV in our tests of three dioxides.", "With spin–orbit coupling a gap in r²SCAN+rVV10 is usually too narrow, so it needn't be nearer the real one than the gap without.", "r²SCAN+rVV10 can choose the wrong magnetic order, or give one to a crystal that really has none."], "caution": "The crystal's structure or ground state is in some doubt; see the notes after the results.", "structure": {"cell": {"a": 11.213, "c": 4.061}, "sites": [["Np", "4f", 0.1322, 0.1322, 0], ["O", "4g", 0.3722, 0.6278, 0], ["Cl", "4g", 0.1081, 0.8919, 0], ["Cl", "8i", 0.1177, 0.3522, 0]], "relaxed_in": "r²SCAN+rVV10", "starting_structure": "a guess, made by putting other elements into another crystal's structure, and relaxing or resizing it with learned potentials"}, "values": {"sites": {"Np": {"isomer_shift_mm_per_s": -31, "quadrupole_coupling_mm_per_s": null}}}, "ground_state": {"method": "r²SCAN+rVV10", "program": "dft", "energy_above_hull_meV_per_atom": 65, "magnetic_order": "antiferromagnetic"}, "notes_on_the_results": {"notes": ["At Np the calculation gives a quadrupole coupling eQVzz of −30.00 mm/s, from Vzz = −15.3 at 16° to its shortest bond (to O) and η = 0.36, with Vzz in 10²¹ V/m².", "No quadrupole coupling is given as a value, since the f shell may be partly filled, and this calculation can't be relied on for which of its orbitals are filled.", "No hyperfine field is given, since at Np it usually comes mostly from the 5f electrons' orbital moment, which needs spin–orbit coupling.", "The remaining notes are on the crystal's structure and ground state.", "In its magnetic order, a distortion shifts atoms by up to 0.04 Å, which is averaged out in the structure that is given.", "The ground state's band edges weren't searched for again with spin–orbit coupling, so its gap with that may be too wide."]}, "run_times": {"this_property": ["r²SCAN+rVV10 single point with electric field gradients (40 atoms, 54 k-points, spin-polarised, 800 eV cutoff): 7.2 min on 32 vCPUs (AMD EPYC)."]}}